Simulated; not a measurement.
{"formula": "LaTa3O9", "space_group": "P2_1/m", "property": "Seebeck coefficient against doping and temperature", "of": {"carriers": "electrons"}, "method": {"name": "Boltzmann equation at a constant relaxation time, on r²SCAN's bands with spin–orbit coupling", "program": "The DFT code and BoltzTraP2 26.3.1", "known_error": "In our only tests with gaps over 1 eV in r²SCAN, on three oxides and TiCoSb, whose gaps reach 2.2 eV, it fell short of all 14 measured coefficients, typically by a third. Our checks add no k-points between the lines that a note describes, so a value can occasionally be off by several times what they show, above all where many bands cross near an edge, as in a supercell."}, "notes": ["Each mass is that of one parabolic band with as many electrons and the same conductivity or Seebeck coefficient.", "The values without an axis are for grains of all orientations side by side. In so low a symmetry the axes are the conductivity's principal ones, which are found anew at each doping and temperature.", "While one sign of carrier conducts, the coefficient depends on how the relaxation time changes with energy, and not on its length. The second set of values has scattering in proportion to the density of states, which in doped crystals missed measurements by more, nearly always falling short, and sometimes had the wrong sign.", "The highest power factor is sought among the dopings of 10¹⁷ to 10²¹ per cm³ that give the coefficient the carriers' own sign, and leave the Fermi level within 0.5 eV of the gap.", "Doping only moves the Fermi level in the static crystal's bands, which is crude at 10²¹ per cm³. Phonon drag and polarons are left out, and whether the crystal can be so doped or so heated isn't calculated.", "The remaining notes are on the crystal's structure and ground state.", "In a wide-gap oxide of Ti, V, Nb, Ta, Mo or W, the gap in r²SCAN is typically 0 to 15% below the measured edge of absorption, by our tests."], "values": {"net_doping_per_cm3": [1e+18, 1e+19, 1e+20, 1e+21], "seebeck_coefficient_microvolt_per_K": {"300 K": [-520, -326, -164, -53], "600 K": [-644, -447, -258, -99], "900 K": [-704, -506, -311, -134]}, "seebeck_coefficient_with_scattering_by_density_of_states_microvolt_per_K": {"300 K": [-438, -244, -77, -45], "600 K": [-550, -353, -170, -60], "900 K": [-622, -424, -234, -84]}, "seebeck_coefficient_by_axis_microvolt_per_K": {"best conducting": {"300 K": [-530, -337, -177, -64], "600 K": [-664, -467, -277, -112], "900 K": [-723, -525, -329, -146]}, "second": {"300 K": [-511, -316, -150, -17], "600 K": [-611, -413, -222, -50], "900 K": [-658, -460, -264, -81]}, "third": {"300 K": [-496, -301, -130, -18], "600 K": [-593, -396, -205, -55], "900 K": [-650, -452, -258, -91]}}, "conductivity_over_relaxation_time_1e18_per_ohm_m_s": {"300 K": [0.03, 0.3, 2.9, 21], "600 K": [0.025, 0.25, 2.5, 20], "900 K": [0.022, 0.22, 2.1, 18]}, "conductivity_over_relaxation_time_by_axis_1e18_per_ohm_m_s": {"best conducting": {"300 K": [0.052, 0.52, 5.2, 49], "600 K": [0.05, 0.5, 5.0, 47], "900 K": [0.047, 0.47, 4.7, 44]}, "second": {"300 K": [0.025, 0.25, 2.3, 11], "600 K": [0.018, 0.18, 1.6, 9.0], "900 K": [0.013, 0.12, 1.2, 7.5]}, "third": {"300 K": [0.013, 0.13, 1.1, 3.7], "600 K": [0.0083, 0.082, 0.73, 3.5], "900 K": [0.0055, 0.055, 0.51, 3.0]}}, "fermi_level_above_the_conduction_band_bottom_eV": {"300 K": [-0.08, -0.02, 0.06, 0.2], "600 K": [-0.24, -0.12, 0.0, 0.19], "900 K": [-0.43, -0.25, -0.07, 0.16]}, "conductivity_mass_in_electron_masses": {"300 K": [0.93, 0.94, 0.99, 1.3], "600 K": [1.1, 1.1, 1.1, 1.4], "900 K": [1.3, 1.3, 1.3, 1.6]}, "seebeck_mass_in_electron_masses": {"300 K": [1.2, 1.3, 1.5, 1.8], "600 K": [1.6, 1.6, 1.7, 1.8], "900 K": [1.7, 1.7, 1.7, 1.7]}, "highest_power_factor_over_relaxation_time_1e10_W_per_m_K2_s": {"300 K": 9.3, "600 K": 22, "900 K": 34}, "doping_at_that_power_factor_per_cm3": {"300 K": 3e+20, "600 K": 4e+20, "900 K": 7e+20}, "seebeck_coefficient_at_that_power_factor_microvolt_per_K": {"300 K": -106, "600 K": -150, "900 K": -164}, "gap_of_these_bands_eV": 3.63}, "structure": {"cell": {"a": 5.489, "b": 7.6, "c": 8.212, "beta": 92.32}, "sites": [["La", "2e", 0.0332, 0.25, 0.4348], ["Ta", "2a", 0, 0, 0], ["Ta", "4f", 0.4751, 0.0068, 0.6999], ["O", "2e", 0.0785, 0.25, 0.9875], ["O", "2e", 0.3637, 0.25, 0.6641], ["O", "2e", 0.449, 0.25, 0.3121], ["O", "4f", 0.1595, 0.5504, 0.7888], ["O", "4f", 0.27, 0.535, 0.4682], ["O", "4f", 0.3126, 0.5449, 0.1237]], "relaxed_in": "r²SCAN", "starting_structure": "a calculated one from the Alexandria database"}, "ground_state": {"method": "r²SCAN", "program": "dft", "energy_above_hull_meV_per_atom": 0, "magnetic_order": "none"}, "notes_on_the_results": {"notes": ["The bands have a gap of 3.63 eV, against a gap of 3.67 eV without spin–orbit coupling. r²SCAN puts empty f bands too low and filled ones too high, so these results would be unreliable if the narrow f bands of La lay near a band edge, which this calculation doesn't tell.", "Within 0.3 eV of their bottom, the conduction bands have minima at the zone-boundary point k = (0, 0, 0.5) (one valley), at the zone-boundary point k = (0.5, 0, 0) (one valley, 0.07 eV higher) and at a point near k = (0.03, 0, 0.23) (2 valleys, 0.30 eV higher). Here k is in the reciprocal axes of the conventional cell. Valleys with a barrier of under 15 meV between them count as one. Where two bands cross, the interpolation can make the crossing look like a valley.", "The sums count the calculated bands' states within 1.2 eV of the band edges, with BoltzTraP2's limit on the Fermi function's argument (fd._FD_XMAX) set to 60. For the second set, our script finds the mean squared velocity at each energy in bins of 0.005 meV, on up to eight randomly shifted k-meshes.", "BoltzTraP2 interpolated the bands from 1,533 k-points that symmetry leaves distinct, and misses further points near the edges by about 1 meV. The crystal's lattice planes lie up to 8.2 Å apart, so each k-point near a band edge was put on a line of 16 across the zone, at right angles to those planes. As a check, the sums were repeated with lines of half as many, and with a Fourier series that is smoother from one line to the next, each time with other random shifts. That changes the given tables of Seebeck coefficients and conductivities by 1% or less, with a coefficient's size taken as at least 86 μV/K and at most 500."]}, "run_times": {"this_property": ["r²SCAN+SOC single point with band energies, 4 runs (26 atoms, 24 k-points): from 29 s (bands at 38 k-points) to 57 s (bands at 95 k-points) on 16 vCPUs (AMD EPYC), summing to 3.3 min.", "r²SCAN+SOC single point with band energies, 7 runs (26 atoms, 24 k-points): from 2.0 min to 6.0 min (both of those: bands at 181 k-points) on 16 vCPUs (Intel Xeon), summing to 25 min.", "BoltzTraP2, band interpolation and Boltzmann transport, 3 runs (26 atoms, 23 bands): from 32 s (772 irreducible k-points) to 40 s (1,533 irreducible k-points) on 4 vCPUs (AMD EPYC), summing to 1.8 min.", "BoltzTraP2, band interpolation and search for valleys (26 atoms, 23 bands, 270 irreducible k-points): 3 s on 4 vCPUs (AMD EPYC).", "Together these used 7.6 vCPU-hours."]}}